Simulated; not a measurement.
{"formula": "Mg2CdSnCl8", "space_group": "P2/m", "property": "refractive index and optical absorption", "method": {"name": "r²SCAN+rVV10 by independent particles, moved to HSE06's gap, without excitons, local fields, phonons or spin–orbit coupling", "program": "dft", "known_error": "In our tests on 54 crystals with direct gaps over 1.2 eV, it missed the refractive index measured below the gap by 3% on average, while Abbe numbers were about a quarter too high, and absorption near the edge was often only half the measured."}, "notes": ["The onsets share the error of HSE06's gap. In our tests on 31 oxides and halides of Zn, Cd, Ga, In, Ge, Sn or Sb, HSE06's gap was nearly always narrower than the measured one, by 0.55 eV on average.", "Coordinates of k are in the reciprocal axes of the conventional cell.", "The remaining notes are on the crystal's structure and ground state.", "The gap of a halide in r²SCAN+rVV10 is typically 25 to 35% too narrow, by our tests."], "structure": {"cell": {"a": 5.962, "b": 7.723, "c": 6.293, "beta": 90.44}, "sites": [["Mg", "2i", 0, 0.2432, 0], ["Cd", "1g", 0.5, 0, 0.5], ["Sn", "1h", 0.5, 0.5, 0.5], ["Cl", "2m", 0.2322, 0, 0.8459], ["Cl", "2n", 0.2209, 0.5, 0.8603], ["Cl", "4o", 0.2417, 0.2339, 0.3275]], "relaxed_in": "r²SCAN+rVV10", "starting_structure": "a calculated one from the Alexandria database"}, "values": {"refractive_index_at_long_wavelengths": 1.91, "electronic_permittivity": 3.64, "refractive_index_at_589_nm": 1.96, "refractive_index_at_589_nm_by_polarisation": {"at 42° from a": 1.94, "at 42° from c": 1.96, "along b": 1.97}, "birefringence_at_long_wavelengths": 0.023, "birefringence_at_589_nm": 0.027, "abbe_number": 23, "onset_of_direct_absorption_at_1_per_μm_eV": 4.28, "onset_above_band_gap_eV": 0.54, "onset_of_direct_absorption_at_10_per_μm_eV": 4.29, "direct_absorption_at_589_nm_per_μm": 0, "efficiency_of_an_ideal_solar_cell_0.5_μm_thick_by_direct_absorption_percent": 0.0}, "ground_state": {"method": "r²SCAN+rVV10", "program": "dft", "energy_above_hull_meV_per_atom": 57, "magnetic_order": "none"}, "notes_on_the_results": {"notes": ["Every transition is moved up by 0.61 eV, which makes the least direct gap 4.28 eV, as in HSE06. The band gap in HSE06 is 3.74 eV, and without phonons nothing is absorbed between the two.", "The transition across r²SCAN+rVV10's least direct gap, at a point near k = (0.23, 0.01, −0.23), is allowed: its Kane energy 2|p|²/m is 1.47 eV, as a mean over polarisations.", "The polarisations' onsets lie close together: their spread, from where one reaches 1 per μm to where all do, is 0.06 eV.", "Up to 11 eV, the mean ε₂, smoothed by 0.1 eV, has peaks of 3.9 at 5.1 eV and 4.1 at 6.8 eV."]}, "run_times": {"this_property": ["HSE06 single point with band energies (12 atoms, 24 k-points, bands at 6 k-points): 24 s on 16 vCPUs (Intel Xeon).", "r²SCAN+rVV10 single point with independent-particle optics (12 atoms, 60 k-points, 109 bands, k·p interpolation between the k-points): 1.8 min on 4 vCPUs (Intel Xeon).", "r²SCAN+rVV10 single point with independent-particle optics (12 atoms, 60 k-points, 1 k-point for the optics, 28 empty bands): 39 s on 4 vCPUs (Intel Xeon).", "Together these used 16 vCPU-minutes."]}}